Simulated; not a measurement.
{"material": "amorphous Al₃₅Y₂₃B₂₁Si₂₁ oxide", "family": "silicate glasses and oxynitrides", "design": {"base": "Al", "second": "Y", "second_percent": 23, "third": "B", "third_percent": 21, "fourth": "Si", "fourth_percent": 21, "nitrogen": 0}, "nominal_atomic_percent": {"Al": 13.44, "B": 8.06, "O": 61.61, "Si": 8.06, "Y": 8.83}, "method": "One cell of this glass, which learned potentials quenched from the melt and DFT then relaxed. One cell's values scatter about the glass's. Springs kept the hot anions from pairing. So fast a quench leaves more disorder than a real glass has, and the composition may really crystallise or unmix. VASP then calculated the cells in r²SCAN+rVV10 at one k-point, without spin. A cell counts as relaxed if no force is over 0.15 eV/Å. A learned potential proposes how the ions follow a strain or a field, and directions in which it slides are pinned. That can leave one cell's modulus a fifth too high. The moduli are Voigt's averages, an upper bound. Neighbours are counted within 1.32 times the cation's usual distance to its three nearest anions, and their means are over the cations. The mean bond length averages each kind of bond's median. The formation energy is from the elements' crystals and molecules, whose runs had their own cutoff and k-meshes, with no correction. The electrons' responses are plain r²SCAN's. The spectrum is of independent electrons on a finer mesh, with the empty bands raised by HSE06's shift. Tauc's line is fitted where α is 30,000 to 200,000 per cm, and no gap is given where it ends well below the cells' lowest transitions. The index is at 633 nm, from ε∞ in a finite field, with that spectrum's dispersion.", "check_against_measurements": {"summary": "Against measurements on dense films and bulk glasses of oxides and oxynitrides, this method's mean error, and its root-mean-square error in a change, were: density 1% low and 5% (45 cases); Young's modulus 18% low and 21% (29 cases); index 1% high and 3% (34 cases); dielectric constant κ 3% low and 37% (76 cases); Tauc gap 13% low and 23% (31 cases, and 1 with no value). Over amorphous materials of all sorts, they were 1% high and 2% for 50 bond lengths, and 1% high and 13% for 53 coordination numbers. No formation energy or thermal conductivity was compared.", "properties": {"density": {"bar": "met", "least_change_taken_as_resolved": "12%"}, "Young's modulus": {"bar": "missed, with an error in a change of 21% (23% among films), against a bar of 11% and 64% for predicting no change", "least_change_taken_as_resolved": "26%"}, "refractive index": {"bar": "missed, with an error in a change of 4.1% among films, against a bar of 3.5% and 19% for predicting no change", "least_change_taken_as_resolved": "7%"}, "dielectric constant κ": {"bar": "missed, with an error in a change of 37% (45% among films), against a bar of 15% and 90% for predicting no change", "least_change_taken_as_resolved": "45%"}, "Tauc gap": {"bar": "missed, with an error in a change of 23%, against a bar of 9% and 39% for predicting no change", "least_change_taken_as_resolved": "26%"}, "mean bond length": {"bar": "missed, with an error in a change of 2.7% among films, against a bar of 2% and 22% for predicting no change", "least_change_taken_as_resolved": "4%"}, "mean coordination number": {"bar": "missed, with an error in a change of 13% (15% among films), against a bar of 10% and 69% for predicting no change", "least_change_taken_as_resolved": "17%"}}}, "atoms_in_the_cell": {"Al": 14, "B": 8, "O": 61, "Si": 8, "Y": 8}, "density_g_per_cm3": 3.425, "youngs_modulus_gpa": 109.535, "mean_coordination": 4.737, "mean_bond_length_angstrom": 1.896, "formation_energy_ev_per_atom": -3.18, "static_dielectric_constant": 9.175, "refractive_index": 1.698, "tauc_gap_ev": 6.379, "bulk_modulus_gpa": 86.47, "shear_modulus_gpa": 42.493, "electronic_dielectric_constant": 2.837, "hse06_gap_between_levels_at_gamma_ev": 5.835, "failures": [], "structure_from_the_learned_potential": {"cubic_cell_side_angstrom": 10.496, "positions_angstrom": {"Al": [[1.493, 9.376, 2.37], [5.268, 6.352, 2.084], [6.262, 1.036, 1.828], [3.898, 6.231, 7.64], [4.094, 3.377, 1.223], [10.338, 0.531, 8.888], [10.48, 4.339, 1.946], [3.139, 1.111, 2.635], [8.802, 3.557, 8.878], [0.371, 8.397, 10.056], [3.252, 0.52, 7.789], [7.92, 4.432, 6.154], [7.087, 6.518, 8.208], [5.738, 4.557, 9.752]], "B": [[3.929, 1.175, 5.24], [2.502, 5.575, 1.677], [9.409, 8.851, 3.324], [9.799, 3.72, 4.175], [5.535, 0.263, 9.721], [0.814, 7.396, 4.402], [8.391, 9.92, 5.39], [6.724, 8.595, 6.537]], "O": [[9.806, 4.955, 9.303], [8.409, 5.867, 7.207], [2.813, 2.035, 1.069], [8.957, 4.972, 1.239], [6.993, 2.414, 0.827], [3.033, 7.678, 6.707], [1.061, 0.826, 10.068], [9.661, 9.537, 9.447], [3.003, 4.373, 2.241], [1.4, 0.634, 2.757], [3.375, 0.187, 6.02], [9.748, 7.298, 0.335], [7.743, 0.534, 5.851], [7.1, 1.258, 3.393], [9.031, 3.308, 3.027], [1.7, 8.79, 0.677], [5.272, 1.292, 5.311], [8.086, 8.469, 2.926], [5.505, 10.425, 0.587], [9.186, 3.393, 7.17], [0.213, 2.698, 1.259], [10.17, 9.37, 2.273], [4.188, 3.599, 9.83], [5.726, 8.743, 5.678], [4.845, 2.034, 2.225], [9.998, 7.659, 4.029], [2.672, 5.031, 8.143], [5.472, 4.703, 1.064], [9.07, 1.878, 9.498], [2.043, 9.789, 8.158], [9.302, 9.987, 4.382], [0.585, 4.154, 3.637], [1.184, 5.593, 1.406], [3.517, 9.816, 2.643], [4.704, 6.778, 3.888], [9.15, 4.806, 4.916], [5.788, 7.757, 1.145], [6.552, 5.621, 5.647], [9.988, 2.373, 4.906], [6.68, 8.155, 7.809], [3.986, 5.387, 5.992], [0.128, 1.2, 7.3], [3.508, 7.579, 9.047], [0.926, 7.506, 8.512], [1.074, 6.437, 5.312], [7.624, 6.447, 9.907], [8.057, 8.703, 5.938], [3.177, 2.262, 7.814], [8.065, 0.298, 1.044], [6.71, 0.783, 9.23], [5.454, 5.76, 8.441], [7.159, 3.071, 5.317], [6.853, 5.91, 2.892], [1.757, 8.207, 3.791], [3.465, 6.557, 1.489], [1.131, 3.65, 6.404], [7.138, 3.831, 9.048], [1.591, 3.334, 9.664], [3.162, 1.883, 4.339], [4.961, 4.173, 3.971], [4.447, 10.473, 8.995]], "Si": [[2.351, 8.221, 8.084], [1.389, 2.184, 0.294], [7.763, 1.376, 10.334], [2.906, 3.544, 8.748], [9.079, 5.889, 10.436], [6.819, 1.556, 4.989], [10.447, 2.534, 6.452], [5.139, 5.491, 4.852]], "Y": [[2.576, 4.088, 4.584], [3.908, 8.64, 0.479], [3.783, 8.64, 4.759], [9.799, 1.148, 2.834], [0.305, 5.621, 7.209], [7.828, 8.535, 0.768], [6.921, 3.809, 2.694], [7.995, 6.837, 4.415]]}}, "structure_relaxed_by_dft": {"cubic_cell_side_angstrom": 10.483, "positions_angstrom": {"Al": [[1.495, 9.369, 2.362], [5.267, 6.344, 2.082], [6.248, 1.03, 1.833], [3.895, 6.228, 7.64], [4.089, 3.372, 1.222], [10.322, 0.52, 8.871], [10.462, 4.331, 1.938], [3.131, 1.123, 2.638], [8.8, 3.546, 8.867], [0.374, 8.384, 10.044], [3.245, 0.517, 7.762], [7.911, 4.432, 6.164], [7.079, 6.52, 8.205], [5.732, 4.541, 9.738]], "B": [[3.915, 1.185, 5.231], [2.499, 5.572, 1.666], [9.404, 8.844, 3.342], [9.777, 3.719, 4.168], [5.526, 0.266, 9.691], [0.829, 7.364, 4.382], [8.396, 9.917, 5.4], [6.718, 8.591, 6.533]], "O": [[9.804, 4.944, 9.295], [8.407, 5.876, 7.205], [2.804, 2.037, 1.067], [8.942, 4.967, 1.239], [6.974, 2.41, 0.82], [3.026, 7.666, 6.689], [1.052, 0.812, 10.058], [9.641, 9.52, 9.443], [3.0, 4.37, 2.235], [1.392, 0.64, 2.749], [3.363, 0.177, 5.998], [9.747, 7.288, 0.343], [7.733, 0.538, 5.86], [7.086, 1.248, 3.403], [9.009, 3.302, 3.021], [1.702, 8.782, 0.671], [5.257, 1.31, 5.317], [8.07, 8.469, 2.954], [5.479, 10.432, 0.577], [9.189, 3.399, 7.161], [0.204, 2.697, 1.25], [10.156, 9.348, 2.27], [4.182, 3.587, 9.818], [5.731, 8.726, 5.651], [4.837, 2.036, 2.227], [9.99, 7.646, 4.05], [2.666, 5.03, 8.14], [5.463, 4.704, 1.058], [9.068, 1.875, 9.488], [2.03, 9.782, 8.137], [9.313, 9.983, 4.392], [0.578, 4.147, 3.624], [1.177, 5.585, 1.395], [3.512, 9.813, 2.643], [4.691, 6.753, 3.882], [9.137, 4.804, 4.918], [5.793, 7.759, 1.151], [6.543, 5.617, 5.657], [9.972, 2.364, 4.896], [6.658, 8.155, 7.807], [3.985, 5.374, 6.005], [0.129, 1.188, 7.286], [3.505, 7.569, 9.029], [0.922, 7.495, 8.501], [1.115, 6.385, 5.269], [7.625, 6.451, 9.897], [8.062, 8.699, 5.952], [3.183, 2.261, 7.784], [8.05, 0.3, 1.054], [6.716, 0.768, 9.208], [5.45, 5.756, 8.442], [7.156, 3.074, 5.329], [6.848, 5.902, 2.894], [1.76, 8.185, 3.76], [3.467, 6.554, 1.484], [1.138, 3.64, 6.398], [7.135, 3.824, 9.025], [1.581, 3.314, 9.632], [3.147, 1.9, 4.335], [4.963, 4.159, 3.972], [4.442, 10.461, 8.957]], "Si": [[2.345, 8.215, 8.066], [1.381, 2.175, 0.289], [7.757, 1.372, 10.32], [2.904, 3.537, 8.727], [9.076, 5.882, 10.425], [6.806, 1.561, 5.0], [10.437, 2.524, 6.44], [5.132, 5.478, 4.859]], "Y": [[2.555, 4.115, 4.588], [3.912, 8.631, 0.475], [3.782, 8.63, 4.738], [9.774, 1.152, 2.828], [0.306, 5.614, 7.201], [7.841, 8.524, 0.793], [6.903, 3.799, 2.7], [7.98, 6.834, 4.426]]}}, "run_times": ["melt and quench on the learned potential PET-MAD-S 1.6 (with VASP's single points, to correct its pressure), 6 runs (99 atoms): 4,478 to 8,270 s each on 4 vCPUs (AMD EPYC).", "r²SCAN+rVV10 relaxation in VASP, 6 runs (99 atoms): 296 to 944 s each on 16 vCPUs (AMD EPYC, Intel Xeon).", "r²SCAN response to a field in VASP, 4 runs (99 atoms): 849 to 1,207 s each on 16 vCPUs (AMD EPYC, Intel Xeon).", "r²SCAN+rVV10 force constants in VASP, 4 runs (99 atoms): 468 to 596 s each on 16 vCPUs (AMD EPYC, Intel Xeon).", "r²SCAN+rVV10 elastic constants in VASP, 6 runs (99 atoms): 414 to 1,186 s each on 16 vCPUs (AMD EPYC).", "HSE06 levels in VASP, 4 runs (99 atoms): 126 to 269 s each on 16 vCPUs (AMD EPYC, Intel Xeon).", "r²SCAN optical spectrum in VASP, 4 runs (99 atoms): 272 to 604 s each on 16 vCPUs (AMD EPYC, Intel Xeon)."]}